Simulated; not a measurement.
{"material": "YAs on AlN(0001)", "family": "contacts to nitride semiconductors", "design": {"semiconductor": "AlN", "face": "(0001)", "contact": "YAs"}, "name": "YAs on AlN(0001)", "semiconductor": "AlN", "semiconductor_face": "(0001)", "contact": "YAs", "contact_structure": "rock salt", "contact_space_group": "Fm-3m", "spin": "none, so any magnetic order is left out", "terminating_element": null, "segregated_element": null, "method": "Periodic cells of alternating semiconductor and contact, each with two interfaces and its own orientation of the contact, which takes the strain. The learned potential PET-MAD chose each cell's endings and arrangement. Our DFT code then relaxed all but the semiconductor's middle in r²SCAN (PAW, 480 eV). A barrier joins r²SCAN's Fermi level to the bulk's HSE06 band edges through the electrostatic potential in that middle, with spin–orbit coupling in the valence edge. It is the named face's, and the interface energy is the mean of that face's and the opposite one's. The interface energy is against the bulk semiconductor and the strained contact, whose strain energy is the learned potential's, at the chemical potentials given, which are in the middle of any range that is left free, and against the pure element for any added atoms. That with no reservoir has each cell at the potentials that favour it least, of those that the two crystals allow. A relaxation has settled once its forces are under 0.12 eV/Å and the next step promises under 0.03 eV, or once they are under 0.35 eV/Å and two steps have gained under 0.03 eV.", "check_against_measurements": {"summary": "This method failed its comparison with measurements on such contacts. Against published electron barriers of 13 contacts on GaN and AlN, it was 1.16 eV off (root mean square), though studies of n-type and p-type layers differ by more than that among themselves. Within one study, the difference between two contacts was 1.00 eV off, which is worse than the 0.42 eV of predicting none. AlGaN₂, BN, most compounds and interface energies are unchecked. That comparison came before the search was made to favour stoichiometric faces, and a rerun of most of its cases was still worse than predicting none. The calculated gaps of GaN and AlN are 3.15 and 5.61 eV, against a measured 3.43 (Liu et al., MRS Proceedings) and 6.02 (Physical Review B 82, 075208, 2010). So these values are this method's, and aren't known to be a real contact's.", "properties": {}}, "notes": ["with one cell, the barrier is that of the arrangement found, and another search could give a different one", "on this polar face the barrier is rough, as the potential's slope in the semiconductor's middle is followed in a straight line to the face", "arsenic's chemical potential is against its layers as r²SCAN relaxed them, which lie much further apart than in grey arsenic", "every interface is clean and at 0 K; the search lets the outer 3 to 4 Å of each crystal mix, which for a reactive metal can take up most or all of the contact, as that may be only 11 Å thick", "the search is short and can miss the lowest arrangement, and the barriers have no image lowering or band bending", "the k-mesh is shifted to leave out the zone's centre, so states at a band's very edge aren't sampled; a negative barrier means that the Fermi level lies in the band, and its size is rough", "VASP supplied the band edges' small steps from the k-mesh to the true extrema, and the spin–orbit shift", "in choosing the cells, any more or less N than a stoichiometric face has was priced at whichever end of the semiconductor's range of chemical potentials favours it least", "the search could add or remove outer atoms, so the element that meets the contact needn't be the one that usually ends this face"], "electron_barrier_eV": 3.29, "hole_barrier_eV": 2.32, "hse06_band_gap_eV": 5.61, "interface_energy_J_per_m2": 1.67, "interface_energy_with_no_reservoir_J_per_m2": 1.67, "values_are": "means over the cells", "cells_without_a_result": 0, "barrier_standard_error_eV": 0.27, "barrier_standard_error_is": "from the 0.27 eV by which such a contact's cells usually scatter", "chemical_potentials_against_the_elements_eV": {"Al": -1.63, "N": -1.63, "Y": -1.83, "As": -1.83}, "cells": [{"contact_face": "(111)", "contact_strains_percent": [-0.2, -0.2], "area_angstrom2": 58.5, "formula": "Al63As16N63Y16", "electron_barrier_eV": 3.29, "hole_barrier_eV": 2.32, "interface_energy_J_per_m2": 1.67, "rough_electron_barrier_at_the_opposite_face_eV": 2.3, "k_mesh": [4, 4, 1], "largest_force_eV_per_angstrom": 0.024, "relaxation_settled": true, "thickest_mixed_layer_angstrom": 0.0, "contact_atoms": 32, "contact_atoms_over_3.6_angstrom_from_the_semiconductors": 24, "structure_from_the_learned_potential": {"lattice_angstrom": [[-1.553, 8.069, 0.0], [-6.212, -5.38, 0.0], [-1.626, -2.703, 36.422]], "species": ["As", "As", "As", "As", "Y", "Y", "Y", "Y", "N", "N", "N", "N", "N", "N", "N", "Al", "Al", "Al", "Al", "Al", "Al", "Al", "N", "N", "N", "N", "N", "N", "N", "Al", "Al", "Al", "Al", "Al", "Al", "Al", "N", "N", "N", "N", "N", "N", "N", "Al", "Al", "Al", "Al", "Al", "Al", "Al", "N", "N", "N", "N", "N", "N", "N", "Al", "Al", "Al", "Al", "Al", "Al", "Al", "N", "N", "N", "N", "N", "N", "N", "Al", "Al", "Al", "Al", "Al", "Al", "Al", "N", "N", "N", "N", "N", "N", "N", "Al", "Al", "Al", "Al", "Al", "Al", "Al", "N", "N", "N", "N", "N", "N", "N", "Al", "Al", "Al", "Al", "Al", "Al", "Al", "N", "N", "N", "N", "N", "N", "N", "Al", "Al", "Al", "Al", "Al", "Al", "Al", "N", "N", "N", "N", "N", "N", "N", "Al", "Al", "Al", "Al", "Al", "Al", "Al", "As", "As", "As", "As", "Y", "Y", "Y", "Y", "As", "As", "As", "As", "Y", "Y", "Y", "Y", "As", "As", "As", "As", "Y", "Y", "Y", "Y"], "cartesian_positions_angstrom": [[-3.042, 1.824, -13.895], [-3.785, 5.927, -13.891], [-6.204, -0.912, -13.889], [-6.862, 3.093, -13.87], [-4.572, -2.682, -12.47], [-2.368, 4.025, -12.195], [-1.479, 0.156, -12.179], [-5.264, 1.249, -12.164], [-3.071, -0.015, -10.408], [-1.554, 2.735, -10.385], [-4.699, 2.655, -10.376], [-6.18, 0.073, -10.294], [-3.055, 5.302, -10.29], [-0.092, -0.004, -10.281], [-4.652, -2.693, -10.254], [-3.102, 1.795, -9.725], [-4.639, -0.876, -9.692], [-6.238, -3.575, -9.69], [-4.644, 4.443, -9.69], [-1.572, -0.996, -9.604], [-6.295, 1.847, -9.6], [-1.466, 4.516, -9.587], [-3.104, 1.791, -7.822], [-4.649, -0.886, -7.795], [-6.224, -3.583, -7.792], [-4.653, 4.468, -7.791], [-1.566, -0.917, -7.746], [-6.226, 1.808, -7.742], [-1.531, 4.483, -7.735], [-4.658, -2.691, -7.198], [-4.652, 2.689, -7.171], [-3.111, 0.005, -7.169], [-1.555, 2.68, -7.167], [-0.017, 0.013, -7.155], [-3.111, 5.359, -7.15], [-6.192, 0.006, -7.149], [-4.659, -2.69, -5.295], [-6.206, 0.0, -5.268], [-3.108, 0.004, -5.281], [-4.654, 2.687, -5.282], [-0.004, 0.003, -5.271], [-1.557, 2.684, -5.28], [-3.108, 5.374, -5.268], [-6.211, -3.584, -4.676], [-1.551, 4.48, -4.674], [-4.656, -0.901, -4.675], [-6.212, 1.796, -4.675], [-1.556, -0.898, -4.674], [-3.107, 1.792, -4.67], [-4.663, 4.481, -4.676], [-6.212, -3.586, -2.781], [-1.553, 4.483, -2.781], [-4.659, -0.897, -2.781], [-6.212, 1.793, -2.781], [-1.553, -0.897, -2.781], [-3.106, 1.793, -2.781], [-4.659, 4.483, -2.781], [-4.659, -2.69, -2.193], [-6.212, 0.0, -2.193], [-3.106, 0.0, -2.193], [-4.659, 2.69, -2.193], [0.0, 0.0, -2.193], [-1.553, 2.69, -2.193], [-3.106, 5.38, -2.193], [-4.659, -2.69, -0.294], [-6.212, 0.0, -0.294], [-3.106, 0.0, -0.294], [-4.659, 2.69, -0.294], [0.0, 0.0, -0.294], [-1.553, 2.69, -0.294], [-3.106, 5.38, -0.294], [-6.212, -3.586, 0.294], [-1.553, 4.483, 0.294], [-4.659, -0.897, 0.294], [-6.212, 1.793, 0.294], [-1.553, -0.897, 0.294], [-3.106, 1.793, 0.294], [-4.659, 4.483, 0.294], [-6.212, -3.586, 2.193], [-1.553, 4.483, 2.193], [-4.659, -0.897, 2.193], [-6.212, 1.793, 2.193], [-1.553, -0.897, 2.193], [-3.106, 1.793, 2.193], [-4.659, 4.483, 2.193], [-4.659, -2.69, 2.781], [-6.212, 0.0, 2.781], [-3.106, 0.0, 2.781], [-4.659, 2.69, 2.781], [0.0, 0.0, 2.781], [-1.553, 2.69, 2.781], [-3.106, 5.38, 2.781], [-4.663, -2.685, 4.685], [-6.206, 0.001, 4.686], [-3.108, -0.006, 4.685], [-4.658, 2.686, 4.685], [0.0, 0.0, 4.684], [-1.55, 2.692, 4.685], [-3.109, 5.381, 4.685], [-6.21, -3.588, 5.27], [-1.55, 4.491, 5.26], [-4.659, -0.896, 5.286], [-6.214, 1.793, 5.27], [-1.553, -0.894, 5.27], [-3.101, 1.787, 5.26], [-4.667, 4.482, 5.26], [-1.55, 4.508, 7.16], [-4.681, 4.474, 7.16], [-3.086, 1.78, 7.16], [-6.213, -3.587, 7.177], [-1.55, -0.896, 7.176], [-6.212, 1.797, 7.177], [-4.658, -0.895, 7.211], [-3.13, 5.372, 7.722], [-4.639, 2.675, 7.722], [-1.548, 2.717, 7.721], [0.0, 0.002, 7.767], [-6.215, 0.017, 7.778], [-3.09, -0.003, 7.778], [-4.67, -2.699, 7.778], [-1.54, 2.778, 9.61], [-3.188, 5.348, 9.612], [-4.591, 2.637, 9.611], [-0.001, 0.002, 9.694], [-6.219, 0.05, 9.715], [-3.062, -0.015, 9.716], [-4.697, -2.718, 9.715], [-1.598, 4.561, 10.256], [-3.017, 1.797, 10.258], [-4.704, 4.407, 10.259], [-4.66, -0.894, 10.283], [-1.519, -0.959, 10.31], [-6.176, 1.859, 10.31], [-6.286, -3.582, 10.312], [-2.285, 5.856, 12.421], [-1.558, 1.745, 12.424], [-5.479, 3.166, 12.423], [-4.659, -0.895, 12.667], [-0.804, 4.053, 14.032], [-4.656, 5.349, 14.033], [-3.853, 1.362, 14.034], [-6.209, -5.375, 14.064], [-3.106, 3.591, 15.82], [-6.209, 0.908, 15.811], [-2.323, -0.451, 15.81], [-5.443, -3.136, 15.812], [-4.657, -0.893, 17.418], [-1.548, 1.791, 17.429], [-5.442, 3.139, 17.429], [-2.327, 5.839, 17.428], [-3.874, 1.344, 19.172], [-0.776, 4.05, 19.169], [-3.112, -2.692, 19.17], [-0.001, 0.006, 19.18], [-5.449, -3.119, 20.792], [-2.331, -0.47, 20.795], [-6.196, 0.91, 20.793], [-3.102, 3.589, 20.805]]}, "structure_relaxed_in_r2scan": {"lattice_angstrom": [[-1.553, 8.069, 0.0], [-6.212, -5.38, 0.0], [-1.619, -2.701, 36.426]], "species": ["As", "As", "As", "As", "Y", "Y", "Y", "Y", "N", "N", "N", "N", "N", "N", "N", "Al", "Al", "Al", "Al", "Al", "Al", "Al", "N", "N", "N", "N", "N", "N", "N", "Al", "Al", "Al", "Al", "Al", "Al", "Al", "N", "N", "N", "N", "N", "N", "N", "Al", "Al", "Al", "Al", "Al", "Al", "Al", "N", "N", "N", "N", "N", "N", "N", "Al", "Al", "Al", "Al", "Al", "Al", "Al", "N", "N", "N", "N", "N", "N", "N", "Al", "Al", "Al", "Al", "Al", "Al", "Al", "N", "N", "N", "N", "N", "N", "N", "Al", "Al", "Al", "Al", "Al", "Al", "Al", "N", "N", "N", "N", "N", "N", "N", "Al", "Al", "Al", "Al", "Al", "Al", "Al", "N", "N", "N", "N", "N", "N", "N", "Al", "Al", "Al", "Al", "Al", "Al", "Al", "N", "N", "N", "N", "N", "N", "N", "Al", "Al", "Al", "Al", "Al", "Al", "Al", "As", "As", "As", "As", "Y", "Y", "Y", "Y", "As", "As", "As", "As", "Y", "Y", "Y", "Y", "As", "As", "As", "As", "Y", "Y", "Y", "Y"], "cartesian_positions_angstrom": [[-3.046, 1.817, -13.862], [-3.792, 5.907, -13.862], [-6.202, -0.904, -13.86], [-6.884, 3.098, -13.841], [-4.581, -2.676, -12.465], [-2.342, 4.032, -12.205], [-1.491, 0.124, -12.196], [-5.296, 1.286, -12.189], [-3.068, -0.017, -10.373], [-1.552, 2.738, -10.354], [-4.698, 2.66, -10.349], [-6.183, 0.076, -10.27], [-3.052, 5.308, -10.262], [-0.089, -0.006, -10.256], [-4.652, -2.69, -10.237], [-3.101, 1.796, -9.732], [-4.64, -0.869, -9.698], [-6.239, -3.578, -9.695], [-4.64, 4.448, -9.692], [-1.571, -0.99, -9.601], [-6.292, 1.848, -9.6], [-1.467, 4.519, -9.586], [-3.104, 1.792, -7.808], [-4.65, -0.886, -7.783], [-6.223, -3.582, -7.78], [-4.654, 4.47, -7.778], [-1.566, -0.915, -7.731], [-6.224, 1.81, -7.731], [-1.532, 4.483, -7.722], [-4.658, -2.689, -7.201], [-4.651, 2.69, -7.174], [-3.112, 0.006, -7.172], [-1.554, 2.681, -7.171], [-0.016, 0.013, -7.16], [-3.111, 5.361, -7.155], [-6.192, 0.007, -7.155], [-4.658, -2.689, -5.289], [-6.207, 0.001, -5.264], [-3.108, 0.004, -5.276], [-4.654, 2.689, -5.276], [-0.003, 0.003, -5.267], [-1.556, 2.686, -5.274], [-3.107, 5.376, -5.265], [-6.21, -3.583, -4.679], [-1.551, 4.481, -4.678], [-4.656, -0.899, -4.678], [-6.211, 1.796, -4.678], [-1.555, -0.896, -4.678], [-3.106, 1.793, -4.673], [-4.662, 4.482, -4.679], [-6.212, -3.586, -2.781], [-1.553, 4.483, -2.781], [-4.659, -0.897, -2.781], [-6.212, 1.793, -2.781], [-1.553, -0.897, -2.781], [-3.106, 1.793, -2.781], [-4.659, 4.483, -2.781], [-4.659, -2.69, -2.193], [-6.212, 0.0, -2.193], [-3.106, 0.0, -2.193], [-4.659, 2.69, -2.193], [0.0, 0.0, -2.193], [-1.553, 2.69, -2.193], [-3.106, 5.38, -2.193], [-4.659, -2.69, -0.294], [-6.212, 0.0, -0.294], [-3.106, 0.0, -0.294], [-4.659, 2.69, -0.294], [0.0, 0.0, -0.294], [-1.553, 2.69, -0.294], [-3.106, 5.38, -0.294], [-6.212, -3.586, 0.294], [-1.553, 4.483, 0.294], [-4.659, -0.897, 0.294], [-6.212, 1.793, 0.294], [-1.553, -0.897, 0.294], [-3.106, 1.793, 0.294], [-4.659, 4.483, 0.294], [-6.212, -3.586, 2.193], [-1.553, 4.483, 2.193], [-4.659, -0.897, 2.193], [-6.212, 1.793, 2.193], [-1.553, -0.897, 2.193], [-3.106, 1.793, 2.193], [-4.659, 4.483, 2.193], [-4.659, -2.69, 2.781], [-6.212, 0.0, 2.781], [-3.106, 0.0, 2.781], [-4.659, 2.69, 2.781], [0.0, 0.0, 2.781], [-1.553, 2.69, 2.781], [-3.106, 5.38, 2.781], [-4.663, -2.686, 4.678], [-6.206, 0.001, 4.678], [-3.108, -0.006, 4.678], [-4.658, 2.686, 4.677], [-0.0, -0.0, 4.676], [-1.551, 2.692, 4.677], [-3.11, 5.38, 4.677], [-6.211, -3.589, 5.275], [-1.55, 4.491, 5.265], [-4.659, -0.897, 5.29], [-6.214, 1.793, 5.275], [-1.552, -0.895, 5.275], [-3.101, 1.786, 5.265], [-4.668, 4.481, 5.265], [-1.55, 4.506, 7.155], [-4.682, 4.473, 7.155], [-3.087, 1.778, 7.156], [-6.216, -3.59, 7.171], [-1.55, -0.899, 7.172], [-6.213, 1.797, 7.172], [-4.66, -0.898, 7.206], [-3.131, 5.369, 7.735], [-4.639, 2.672, 7.736], [-1.549, 2.716, 7.736], [-0.0, -0.001, 7.783], [-6.216, 0.018, 7.79], [-3.089, -0.006, 7.79], [-4.674, -2.704, 7.79], [-1.542, 2.779, 9.613], [-3.191, 5.344, 9.611], [-4.587, 2.633, 9.612], [-0.0, -0.001, 9.695], [-6.217, 0.049, 9.711], [-3.063, -0.024, 9.71], [-4.7, -2.718, 9.71], [-1.594, 4.563, 10.263], [-3.017, 1.786, 10.261], [-4.709, 4.407, 10.263], [-4.661, -0.898, 10.269], [-1.519, -0.964, 10.315], [-6.172, 1.857, 10.318], [-6.287, -3.585, 10.316], [-2.274, 5.856, 12.413], [-1.565, 1.745, 12.416], [-5.474, 3.178, 12.416], [-4.653, -0.897, 12.649], [-0.8, 4.061, 14.027], [-4.651, 5.368, 14.031], [-3.858, 1.366, 14.029], [-6.203, -5.365, 14.047], [-3.101, 3.587, 15.817], [-6.217, 0.908, 15.812], [-2.324, -0.445, 15.813], [-5.435, -3.14, 15.812], [-4.652, -0.885, 17.405], [-1.549, 1.802, 17.415], [-5.439, 3.15, 17.415], [-2.321, 5.842, 17.416], [-3.873, 1.344, 19.187], [-0.778, 4.048, 19.183], [-3.112, -2.69, 19.184], [0.002, 0.003, 19.191], [-5.441, -3.118, 20.774], [-2.331, -0.454, 20.776], [-6.199, 0.914, 20.776], [-3.099, 3.596, 20.784]]}}], "run_times": ["structure search with the learned potential PET-MAD (158 atoms): 686 s on 16 vCPUs (AMD EPYC).", "r²SCAN relaxation in our DFT code (158 atoms): 134 s on 16 vCPUs (AMD EPYC).", "r²SCAN single point in our DFT code (158 atoms): 377 s on 16 vCPUs (AMD EPYC)."]}